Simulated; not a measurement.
{"formula": "CoOs2F12", "space_group": "P-1", "property": "refractive index and optical absorption", "method": {"name": "r²SCAN+U+rVV10 by independent particles, moved to HSE06's gap, without excitons, local fields, phonons or spin–orbit coupling", "program": "dft", "known_error": "We have no test on magnets, and in our tests on 54 other crystals with direct gaps over 1.2 eV, it missed the refractive index measured below the gap by 3% on average."}, "notes": ["In a magnet one shift for all transitions is crude, and those within an ion's own shell, which colour many such crystals, are missing. Local fields would lower the index and the absorption most for light polarised perpendicular to its layers. In our tests on four layered semiconductors, that index less the one within the layers was 0.2 to 0.6 too high, so a large birefringence may be half the real one, and a small one many times too small or of the wrong sign. If p, d or f levels of Os form a band edge, spin–orbit coupling mixes them, which can brighten a weak or forbidden transition, though not one that parity forbids, and can shrink the spread between polarisations.", "Spin–orbit coupling, which is left out, may change the gap and this spectrum.", "The onsets share the error of HSE06's gap. In our tests on 44 magnetic insulators of 3d metals, HSE06 missed the measured gap, mostly an edge of absorption, by 0.7 eV on average, and was usually too wide.", "The remaining notes are on the crystal's structure and ground state.", "With spin–orbit coupling a gap in r²SCAN+U+rVV10 is usually too narrow, so it needn't be nearer the real one than the gap without.", "The magnetic orders were compared without spin–orbit coupling, which is strong on Os, and can change which is lowest.", "r²SCAN+U+rVV10 can choose the wrong magnetic order, or give one to a crystal that really has none."], "caution": "The crystal's structure or ground state is in some doubt; see the notes after the results.", "values": {"refractive_index_at_long_wavelengths": 1.71, "electronic_permittivity": 2.92, "refractive_index_at_589_nm": 1.74, "refractive_index_at_589_nm_by_polarisation": {"at 46° from c": 1.73, "at 43° from b": 1.75, "at 53° from b": 1.75}, "birefringence_at_long_wavelengths": 0.024, "birefringence_at_589_nm": 0.027, "abbe_number": 29, "onset_of_direct_absorption_at_1_per_μm_eV": 3.42, "onset_above_band_gap_eV": 0.16, "onset_of_direct_absorption_at_10_per_μm_eV": 4.95, "direct_absorption_at_589_nm_per_μm": 0, "efficiency_of_an_ideal_solar_cell_0.5_μm_thick_by_direct_absorption_percent": 1.3}, "structure": {"cell": {"a": 4.933, "b": 5.366, "c": 8.479, "alpha": 74.45, "beta": 89.8, "gamma": 62.81}, "sites": [["Co", "1a", 0, 0, 0], ["Os", "2i", 0.2554, 0.5053, 0.7405], ["F", "2i", 0.0183, 0.2591, 0.1303], ["F", "2i", 0.0275, 0.2611, 0.4461], ["F", "2i", 0.0572, 0.2582, 0.794], ["F", "2i", 0.4451, 0.7386, 0.7071], ["F", "2i", 0.4631, 0.7443, 0.0546], ["F", "2i", 0.4761, 0.7397, 0.3686]], "relaxed_in": "r²SCAN+U+rVV10 (U = 2.3 eV on Co)", "starting_structure": "a guess, made by putting other elements into another crystal's structure, and relaxing or resizing it with learned potentials"}, "ground_state": {"method": "r²SCAN+U+rVV10", "program": "dft", "energy_above_hull_meV_per_atom": 0, "magnetic_order": "antiferromagnetic"}, "notes_on_the_results": {"notes": ["Every transition is moved up by 1.29 eV, which makes the least direct gap 3.29 eV, as in HSE06. The band gap in HSE06 is 3.26 eV, and without phonons nothing is absorbed between the two.", "The transition across r²SCAN+U+rVV10's least direct gap is forbidden or nearly so: its Kane energy 2|p|²/m is under 0.01 eV. The first transition at that point whose mean Kane energy is 1 eV or more lies 2.63 eV higher.", "Some polarisation reaches 1 per μm at 3.38 eV, and at 3.49 eV all of them do, a spread of 0.10 eV. The first polarisation lies at 29° from c and the last at 29° from a, 89° apart.", "Up to 10 eV, the mean ε₂, smoothed by 0.1 eV, has 6 peaks, of which the lowest in energy and the most prominent are 0.20 at 3.6 eV, 1.6 at 5.1 eV, 3.6 at 6.0 eV and 4.1 at 6.8 eV.", "The remaining notes are on the crystal's structure and ground state.", "The ground state's band edges weren't searched for again with spin–orbit coupling, so its gap with that may be too wide.", "The crystal has moments on Os, which has no U, and in our tests on such compounds the gap in r²SCAN+U+rVV10 was typically a third of HSE06's."]}, "run_times": {"this_property": ["HSE06 single point with band energies (30 atoms, 24 k-points, bands at 8 k-points, spin-polarised): 97 s on 16 vCPUs (AMD EPYC).", "r²SCAN+U+rVV10 single point with independent-particle optics (30 atoms, 112 k-points, 248 bands, k·p interpolation between the k-points, spin-polarised): 1.9 min on 16 vCPUs (AMD EPYC).", "r²SCAN+U+rVV10 single point with independent-particle optics (30 atoms, 112 k-points, 1 k-point for the optics, 72 empty bands, spin-polarised): 8.3 min on 16 vCPUs (Intel Xeon).", "Together these used 3.1 vCPU-hours."]}}